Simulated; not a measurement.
{"formula": "AgZrF5", "space_group": "Immm", "property": "orbital make-up of the electronic states", "method": {"name": "r²SCAN, with Löwdin's projections of the states", "program": "our DFT code", "known_error": "In our tests on 61 crystals, our DFT code and VASP agreed within 0.05 eV on a centre and 1 point on a share nine times in ten, but another choice of orbitals often changes a share by 10 to 60% of itself, and typically moves a centre by 0.1 eV, or by 0.3 for an early metal's d and 0.7 for a metal's p."}, "notes": ["Our DFT code projects the states on free atoms' orbitals, made orthogonal by Löwdin's method, and our own script averages over energy, so counts and shares are approximate.", "A shell's centre is the mean energy of the middle 80% of its filled states, over all its element's atoms, and its marks are the means around their 10% and 90% points. Its count includes its share of the bonds, so a formally empty shell has one too.", "What a shell has below the lowest energy that is counted, as in the 2s bands of N, O and F, is left out, so its count can be short.", "Energies are from the valence-band top, and states are counted down to −12 eV. A shell may have gaps between its marks, so its centre is a mean and needn't be a level. Weight in a distant band can pull a mark far out, and the centre too.", "The shares of the highest filled and the lowest empty state are means over any states that are degenerate with them. Those within 0.3 eV can differ, since a flatter band nearby can outweigh that state.", "The rest of the states lies in shells that aren't named, such as most elements' outer s, or in no orbital, as between the atoms. At the lowest empty state it is so large that the named shells are a poor description. Most metals' empty p shells aren't projected on, so their neighbours' counts and shares take in part of that weight.", "The remaining notes are on the crystal's structure and ground state.", "r²SCAN puts Cu's and Ag's filled d levels too high, so such a compound's gap is typically 1 to 2 eV too narrow, and can close."], "values": {"filled_shells": {"Ag 4d": {"electrons_per_atom": 9.9, "centre_eV": -0.81, "lower_mark_eV": -2.0, "upper_mark_eV": -0.2}, "Zr 4d": {"electrons_per_atom": 1.5, "centre_eV": -5.47, "lower_mark_eV": -6.9, "upper_mark_eV": -3.9}, "F 2p": {"electrons_per_atom": 5.6, "centre_eV": -4.5, "lower_mark_eV": -6.1, "upper_mark_eV": -3.5}}, "shares_within_0.3_eV_of_the_valence_band_top_percent": {"Ag 4d": 85, "F 2p": 12, "Zr 4d": 1, "the rest": 2}, "shares_within_0.3_eV_of_the_conduction_band_bottom_percent": {"Zr 4d": 59, "F 2p": 8, "the rest": 33}, "shares_of_the_highest_filled_state_percent": {"Ag 4d": 82, "F 2p": 17, "the rest": 1}, "shares_of_the_lowest_empty_state_percent": {"F 2p": 2, "Ag 4d": 1, "Zr 4d": 1, "the rest": 96}}, "structure": {"cell": {"a": 4.164, "b": 6.968, "c": 8.608}, "sites": [["Ag", "2a", 0, 0, 0], ["Zr", "2c", 0.5, 0.5, 0], ["F", "2d", 0.5, 0, 0.5], ["F", "4h", 0, 0.2859, 0.5], ["F", "4i", 0, 0, 0.2701]], "relaxed_in": "r²SCAN", "starting_structure": "a calculated one from the Alexandria database"}, "ground_state": {"method": "r²SCAN", "program": "our DFT code", "energy_above_hull_meV_per_atom": 90, "magnetic_order": "none"}, "notes_on_the_results": {"notes": ["The remaining notes are on the crystal's structure and ground state.", "The crystal's relaxation began in space group C2/c with 14 atoms in the primitive cell, and ended within 0.03 Å of the higher symmetry of space group Immm."]}, "run_times": {"this_property": ["Our DFT code, r²SCAN single point with density of states (7 atoms, 7×7×7 k-mesh, 15×15×15 k-mesh for the density of states): 12 s on 16 vCPUs (AMD EPYC)."]}}